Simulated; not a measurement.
{"formula": "Mg2Ag9Zn", "space_group": "P4/mmm", "property": "relaxed structure and formation energy", "method": {"name": "r²SCAN", "program": "dft", "known_error": "On alloys and other crystals with few anions or none in our tests, it missed measured formation enthalpies by 0.05 eV per atom and volumes by 1.5% on average. Its competing phases and elements may have used any of our builds. Put on one zero, their energies agreed within 0.13 meV per atom in nine of ten, but about one magnetic run in fifty ended in another state."}, "notes": ["A learned potential took the relaxation's first steps, and DFT finished it. No distortion of lower symmetry was looked for, except any that an order of spins or orbitals brings, so the crystal may be unstable against one.", "The hull is built from a list of measured and predicted phases of these elements, in the same method. Most of those were relaxed by a learned potential and then loosely by DFT, which in a few left the potential's cell as it was.", "In our tests the cohesive energies of 22 transition metals missed by 0.4 eV per atom on average, and a compound carries its elements' errors in proportion.", "The states at the Fermi level are averaged over about 0.1 eV.", "A label such as Ag1 counts that element's sites, in the structure's order.", "The formation energy is relative to hcp Mg, fcc Ag and hcp Zn.", "Our list of phases has no other structure of this formula, so none was compared."], "values": {"formation_energy_eV_per_atom": -0.088, "energy_above_hull_meV_per_atom": 8, "cohesive_energy_eV_per_atom": 2.65, "band_gap_eV": 0.0, "states_at_fermi_level_per_eV_per_atom": 0.29, "unenhanced_sommerfeld_coefficient_mJ_per_K2_per_mol_of_atoms": 0.67, "density_g_per_cm3": 8.75, "volume_Å3_per_atom": 17.15, "magnetic_order": "none", "dimensions_of_bonding": 3, "is_polar": false, "nearest_neighbours_Å": {"Ag–Ag": 2.85, "Ag–Zn": 2.85, "Mg–Ag": 2.9}, "neighbours": {"Mg": "12 Ag (4 at 2.90 and 8 at 2.92 Å) [cuboctahedron]", "Ag1": "8 Ag at 2.85 Å and 4 Zn at 2.90 Å [cuboctahedron]", "Ag2": "8 Ag (4 at 2.90 and 4 at 2.92 Å) and 4 Mg at 2.92 Å [cuboctahedron]", "Ag3": "4 Mg at 2.90 Å and 8 Ag (4 at 2.91 and 4 at 2.92 Å) [cuboctahedron]", "Ag4": "8 Ag (2 at 2.85, 4 at 2.90 and 2 at 2.91 Å), 2 Zn at 2.85 Å and 2 Mg at 2.92 Å [cuboctahedron]", "Zn": "12 Ag (8 at 2.85 and 4 at 2.90 Å) [cuboctahedron]"}, "lowest_mixture_of_other_formulas": [{"formula": "MgAg3", "space_group": "Cmcm", "share_of_atoms": 0.417, "formation_energy_eV_per_atom": -0.13, "structure_is_by_analogy": true}, {"formula": "Mg3Ag13", "space_group": "P4mm", "share_of_atoms": 0.333, "formation_energy_eV_per_atom": -0.098, "structure_is_by_analogy": true}, {"formula": "Ag2Zn", "space_group": "P-62m", "share_of_atoms": 0.25, "formation_energy_eV_per_atom": -0.038, "structure_is_from": "Alexandria"}], "energy_above_that_mixture_meV_per_atom": 8}, "structure": {"cell": {"a": 4.095, "c": 12.273}, "sites": [["Mg", "2g", 0, 0, 0.3305], ["Ag", "1c", 0.5, 0.5, 0], ["Ag", "2e", 0, 0.5, 0.5], ["Ag", "2h", 0.5, 0.5, 0.3301], ["Ag", "4i", 0, 0.5, 0.1614], ["Zn", "1a", 0, 0, 0]], "relaxed_in": "r²SCAN", "before_relaxation": {"source": "a calculated one from the Alexandria database", "space_group": "P4/mmm", "cell": {"a": 4.245, "c": 11.791}, "sites": [["Mg", "2g", 0, 0, 0.3291], ["Ag", "1c", 0.5, 0.5, 0], ["Ag", "2e", 0, 0.5, 0.5], ["Ag", "2h", 0.5, 0.5, 0.3298], ["Ag", "4i", 0, 0.5, 0.1607], ["Zn", "1a", 0, 0, 0]]}}, "notes_on_the_results": {"notes": ["The relaxed crystal is itself among the listed phases, one from Alexandria.", "No lower state came from starting with parallel spins."]}, "run_times": {"relaxation_and_ground_state": ["The learned potential PET-MAD, first guess at the structure, which DFT may not use (12 atoms): 13 s on 4 vCPUs (AMD EPYC).", "r²SCAN single point, 5 runs (12 atoms): from 16 s (144 k-points, light settings) to 39 s (432 k-points) on 4 vCPUs (Intel Xeon), summing to 2.1 min.", "r²SCAN relaxation (12 atoms, 243 k-points, 5 steps): 9 s on 16 vCPUs (AMD EPYC).", "r²SCAN single point with band energies (12 atoms, 256 k-points, bands at 130 k-points): 9 s on 16 vCPUs (AMD EPYC).", "Together these used 14 vCPU-minutes."]}}